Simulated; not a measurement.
{"formula": "IrNb3(PO4)6", "space_group": "R3", "property": "refractive index and optical absorption", "method": {"name": "r²SCAN with spin–orbit coupling, by independent particles, with the shift that would give HSE06's gap without the coupling, and without excitons, local fields or phonons", "program": "dft", "known_error": "In our tests it missed 15 measured gaps of compounds of Tl, Pb or Bi by 0.4 eV on average, mostly too low, and eight refractive indices were 4% too high."}, "notes": ["Each transition is smeared by 0.1 eV, which limits how well an onset is placed.", "The onsets share the error of HSE06's gap. We have no test on such crystals, and in our tests on nine compounds of Pd, Pt or Ir without moments, none an oxide, fluoride or chloride, HSE06 missed the measured gap by 0.3 eV on average, either way.", "The remaining notes are on the crystal's structure and ground state.", "In our tests on compounds of Rh, Ir, Pd, Pt or Au with oxygen or a halogen, the gap in r²SCAN was typically 30 to 50% narrower than HSE06's, which may itself be too wide.", "With spin–orbit coupling a gap in r²SCAN is usually too narrow, so it needn't be nearer the real one than the gap without."], "caution": "Some of these results are doubtful; see the notes after them.", "values": {"refractive_index_at_long_wavelengths": 1.9, "electronic_permittivity": 3.61, "refractive_index_at_589_nm": 2.09, "refractive_index_at_589_nm_by_polarisation": {"across c": 2.07, "along c": 2.13}, "birefringence_at_long_wavelengths": 0.002, "birefringence_at_589_nm": 0.063, "abbe_number": null, "onset_of_direct_absorption_at_1_per_μm_eV": 1.96, "onset_above_band_gap_eV": 0.01, "onset_of_direct_absorption_at_10_per_μm_eV": 2.9, "direct_absorption_at_589_nm_per_μm": 6.4, "efficiency_of_an_ideal_solar_cell_0.5_μm_thick_by_direct_absorption_percent": 22.8}, "structure": {"cell": {"a": 8.592, "c": 22.291}, "sites": [["Ir", "3a", 0, 0, 0.002], ["Nb", "3a", 0, 0, 0.2171], ["Nb", "3a", 0, 0, 0.4991], ["Nb", "3a", 0, 0, 0.7138], ["P", "9b", 0.0053, 0.2808, 0.105], ["P", "9b", 0.0067, 0.7179, 0.6079], ["O", "9b", 0.0067, 0.8188, 0.5508], ["O", "9b", 0.0041, 0.8153, 0.2664], ["O", "9b", 0.0565, 0.2152, 0.7605], ["O", "9b", 0.0719, 0.2209, 0.0525], ["O", "9b", 0.1471, 0.4786, 0.1167], ["O", "9b", 0.1587, 0.4743, 0.8297], ["O", "9b", 0.1764, 0.7146, 0.3278], ["O", "9b", 0.188, 0.7354, 0.614]], "relaxed_in": "r²SCAN", "starting_structure": "a guess, made by putting other elements into another crystal's structure, and relaxing or resizing it with learned potentials"}, "ground_state": {"method": "r²SCAN", "program": "dft", "energy_above_hull_meV_per_atom": 0, "magnetic_order": "none"}, "notes_on_the_results": {"notes": ["Every transition is moved up by 1.05 eV, which without the coupling would make the least direct gap 2.36 eV, as in HSE06. The coupling narrows r²SCAN's least direct gap by 0.40 eV, to 0.92 eV, which the shift makes 1.96 eV. It narrows r²SCAN's band gap by 0.40 eV, and the same change turns the 2.36 eV in HSE06 into 1.96 eV.", "The absorption at 589 nm is rough: near that height above the edge, a sum on this k-mesh without the coupling is up to 20% off the converged absorption. The absorption that is given below without the coupling is the converged one.", "Up to 9 eV, the mean ε₂, smoothed, has peaks of 1.2 at 2.2 eV, 1.3 at 2.9 eV, 4.0 at 5.6 eV and 2.6 at 7.1 eV.", "Light of 589 nm lies above the direct gap, so the index there is the real part of a complex one, which we haven't tested and which can change fast with the wavelength. The mean index doesn't rise from 656 nm to 486, where it is 2.15 and 1.95, so it has no Abbe number.", "Sunlight (AM1.5G) offers 15.6 mA/cm² above the band gap of 1.96 eV, of which a film 500 nm thick on a mirror, with no reflection at its front, absorbs 15.0. With only the radiative loss of a perfect absorber with that gap, a film's efficiency would be 22.8%. That is as uncertain as the absorption near the edge.", "Without the coupling, by the same functional and shift, absorption would reach 1 per μm at 2.36 eV, which is at its band gap of 2.36 eV; the index at 589 nm would be 2.08; a film's efficiency would be 13.4%.", "The shift exceeds the unshifted direct gap with the coupling, so the strength of the absorption near the edge is uncertain."]}, "run_times": {"this_property": ["r²SCAN single point (34 atoms, 25 k-points): 21 s on 4 vCPUs (AMD EPYC).", "HSE06 single point with band energies (34 atoms, 50 k-points, bands at 5 k-points): 2.6 min on 16 vCPUs (AMD EPYC).", "r²SCAN+SOC single point with band energies (34 atoms, 25 k-points, with a search for the band edges over many further k-points): 46 s on 16 vCPUs (AMD EPYC).", "r²SCAN+SOC single point with independent-particle optics (34 atoms, 4×4×4 k-mesh, 8×8×8 k-mesh for the optics, 244 empty bands): 79 min on 16 vCPUs (AMD EPYC).", "r²SCAN single point with independent-particle optics, 2 runs (34 atoms, 122 empty bands): 3.6 min (50 k-points) and 4.7 min (4×4×4 k-mesh, 8×8×8 k-mesh for the optics) on 16 vCPUs (AMD EPYC).", "Together these used 24 vCPU-hours."]}}